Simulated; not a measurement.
{"formula": "Ga2Al2Sn", "space_group": "P4/mbm", "property": "relaxed structure and formation energy", "method": {"name": "r²SCAN", "program": "dft", "known_error": "On alloys and other crystals with few anions or none in our tests, it missed measured formation enthalpies by 0.05 eV per atom and volumes by 1.5% on average. Its competing phases and elements may have used any of our builds. Put on one zero, their energies agreed within 0.13 meV per atom in nine of ten, but about one magnetic run in fifty ended in another state."}, "notes": ["The values with spin–orbit coupling rest on a further run, with no atom moved. All the others leave it out.", "The hull is built from a list of measured and predicted phases of these elements, in the same method. Most of those were relaxed by a learned potential and then loosely by DFT, which in a few left the potential's cell as it was.", "The states at the Fermi level are averaged over about 0.1 eV.", "The formation energy is relative to α-Ga, fcc Al and grey Sn.", "Our list of phases has no other structure of this formula, so none was compared.", "r²SCAN puts grey tin, the reference for Sn, about 0.1 eV per atom too far below white tin, the metal (against the real difference in Mehl et al., arXiv:2010.07168). So a metal's formation energy can be about 0.1 eV too high for each Sn atom, as our fit to measured intermetallics also finds, with a wide scatter. That changes its energy above the hull only where elemental Sn is a competing phase."], "values": {"formation_energy_eV_per_atom": 0.157, "energy_above_hull_meV_per_atom": 157, "cohesive_energy_eV_per_atom": 3.07, "band_gap_eV": 0.0, "states_at_fermi_level_per_eV_per_atom": 0.39, "unenhanced_sommerfeld_coefficient_mJ_per_K2_per_mol_of_atoms": 0.93, "density_g_per_cm3": 5.43, "volume_Å3_per_atom": 19.09, "magnetic_order": "none", "formation_energy_with_spin_orbit_eV_per_atom": 0.158, "band_gap_with_spin_orbit_eV": 0.0, "states_at_fermi_level_with_spin_orbit_per_eV_per_atom": 0.4, "dimensions_of_bonding": 3, "is_polar": false, "nearest_neighbours_Å": {"Ga–Al": 2.75, "Sn–Sn": 3.03}, "neighbours": {"Ga": "6 Al (2 at 2.75 and 4 at 2.81 Å), 2 Ga at 3.03 Å and 4 Sn at 3.33 Å", "Al": "6 Ga (2 at 2.75 and 4 at 2.81 Å), 3 Al (1 at 2.90 and 2 at 3.03 Å) and 2 Sn at 3.12 Å", "Sn": "2 Sn at 3.03 Å, 4 Al at 3.12 Å and 8 Ga at 3.33 Å"}, "lowest_mixture_of_other_formulas": [{"formula": "Al", "share_of_atoms": 0.4}, {"formula": "Ga", "share_of_atoms": 0.4}, {"formula": "Sn", "share_of_atoms": 0.2}], "energy_above_that_mixture_meV_per_atom": 157}, "structure": {"cell": {"a": 7.943, "c": 3.027}, "sites": [["Ga", "4g", 0.1662, 0.6662, 0], ["Al", "4h", 0.3708, 0.8708, 0.5], ["Sn", "2b", 0, 0, 0.5]], "relaxed_in": "r²SCAN", "before_relaxation": {"source": "a calculated one from the Alexandria database", "space_group": "P4/mbm", "cell": {"a": 8.002, "c": 3.079}, "sites": [["Ga", "4g", 0.1657, 0.6657, 0], ["Al", "4h", 0.3716, 0.8716, 0.5], ["Sn", "2b", 0, 0, 0.5]]}}, "notes_on_the_results": {"notes": ["DFT reaches this structure both by itself and after a learned potential has taken the relaxation's first steps. No distortion of lower symmetry was looked for, except any that an order of spins or orbitals brings, so the crystal may be unstable against one.", "No moments survive from a start with parallel spins."]}, "run_times": {"relaxation_and_ground_state": ["The learned potential PET-MAD, first guess at the structure, which DFT may not use (10 atoms): 19 s on 4 vCPUs (AMD EPYC).", "r²SCAN single point, 4 runs (10 atoms): from 7 s (192 k-points, light settings) to 18 s (192 k-points, spin-polarised, light settings) on 4 vCPUs (Intel Xeon), summing to 46 s.", "r²SCAN relaxation, 2 runs (10 atoms): 11 s (450 k-points, 7 steps) and 23 s (224 k-points, 19 steps) on 16 vCPUs (Intel Xeon).", "r²SCAN relaxation, 3 runs (10 atoms): from 9 s (80 k-points, 4 steps) to 27 s (80 k-points, 11 steps) on 4 vCPUs (Intel Xeon), summing to 53 s.", "r²SCAN single point with band energies (10 atoms, 224 k-points, bands at 138 k-points): 12 s on 16 vCPUs (Intel Xeon).", "r²SCAN single point with density of states (10 atoms, 108 k-points, 864-point k-mesh for the density of states): 16 s on 4 vCPUs (Intel Xeon).", "r²SCAN+SOC single point with density of states (10 atoms, 108 k-points, 864-point k-mesh for the density of states): 17 s on 16 vCPUs (Intel Xeon).", "Together these used 26 vCPU-minutes."]}}